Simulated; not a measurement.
{"formula": "Cs3HIBr", "space_group": "P2_1/m", "property": "band gap", "method": {"name": "HSE06, without phonons or spin–orbit coupling, but for the values that name the coupling", "program": "dft", "known_error": "In our tests on 150 semiconductors to which it gave 1 to 4 eV, HSE06 missed the measured gap by 0.3 eV on average, and was up to about 1 eV too narrow in ionic ones."}, "notes": ["The change that spin–orbit coupling makes to the gap is from HSE06 made self-consistent with it.", "Coordinates of k are in the reciprocal axes of the conventional cell."], "structure": {"cell": {"a": 8.509, "b": 5.465, "c": 11.296, "beta": 102.89}, "sites": [["Cs", "2e", 0.0291, 0.25, 0.1573], ["Cs", "2e", 0.1912, 0.25, 0.5544], ["Cs", "2e", 0.5457, 0.25, 0.1994], ["H", "2e", 0.8786, 0.25, 0.3605], ["I", "2e", 0.6862, 0.25, 0.6696], ["Br", "2e", 0.2524, 0.25, 0.9136]], "relaxed_in": "r²SCAN+rVV10", "starting_structure": "a calculated one from the Alexandria database"}, "values": {"band_gap_eV": 3.81, "gap_type": "indirect", "valence_top_at": "zone-boundary point k = (0, 0.5, 0.5)", "conduction_bottom_at": "Γ", "least_direct_gap_eV": 4.07, "least_direct_gap_at": "Γ", "band_gap_with_spin_orbit_eV": 3.81, "least_direct_gap_with_spin_orbit_eV": 4.06}, "ground_state": {"method": "r²SCAN+rVV10", "program": "dft", "energy_above_hull_meV_per_atom": 42, "band_gap_eV": 3.16, "band_gap_with_spin_orbit_eV": 3.16, "magnetic_order": "none"}, "run_times": {"this_property": ["HSE06 single point with band energies, 2 runs (12 atoms, 12 k-points): 22 s (bands at 2 k-points) and 32 s (bands at 7 k-points) on 16 vCPUs (Intel Xeon).", "HSE06+SOC single point with band energies (12 atoms, 12 k-points, bands at 2 k-points): 80 s on 32 vCPUs (Intel Xeon).", "Together these used 57 vCPU-minutes."]}}